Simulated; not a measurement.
{"title": "On β-ZrF₄(100), one Zr atom takes 1 NMe₂ in exchange for the surface's halide", "sort": "ligand exchange", "process": "A model of a step in thermal atomic layer etching. Materials and reagents are varied systematically, so this pair needn't be a known or workable etch.", "surface": "β-ZrF₄(100). The reacting atom is one of the top Zr atoms, chosen for its low coordination. It starts with 6 F as neighbours, of which 1 F is terminal.", "notation": "Each energy is that of its equation's right side less the left, so it's negative where energy is released. What isn't in square brackets is a gas. NMe₂ is dimethylamide.", "series": [{"series": "On fluorides and fluorinated surfaces, a metal atom takes 1 NMe₂ in exchange for the surface's halide", "what_changes": "the surface", "here": "β-ZrF₄(100)"}, {"series": "On surfaces of ZrF₄, a metal atom takes 1 NMe₂ in exchange for the surface's halide", "what_changes": "the face or the site", "here": "β-ZrF₄(100)"}, {"series": "On β-ZrF₄(100), one Zr atom takes 1 of an anionic ligand in exchange for the surface's halide", "what_changes": "the ligand", "here": "NMe₂"}, {"series": "On β-ZrF₄(100), one Zr atom takes one NMe₂ after another", "what_changes": "their number", "here": 1}], "method": {"slab": "The slab was cut from the crystal, at r²SCAN+rVV10's lattice, as a stoichiometric and nonpolar one whose ending the learned potential PET-MAD chose. Both its sides were relaxed in r²SCAN+rVV10 before its lowest atoms were held. For this record DFT relaxed all but the 54 held atoms of the slab's 160 (Zr₃₂F₁₂₈), in a periodic cell of 12.59 by 12.59 Å at 75° (1.54 nm²) that is 32.5 Å high.", "dft": "Plane-wave PAW DFT in our DFT code, with a cutoff of 570 eV (around which the plane waves fade out), the Γ point alone, Gaussian smearing of 0.02 eV and a dipole correction. Each gas is one molecule in a box, at the same cutoff. Structures were converged on r²SCAN+rVV10's own forces, to 0.03 eV/Å unless a doubt says otherwise, by our optimiser, in which a learned potential only chooses the next point. Each energy is then a single point with a search for lower electronic states, magnetic ones included. The values in HSE06-D3(BJ), rev-vdW-DF2, RPBE and ωB97M-V are such single points on r²SCAN+rVV10's structures, and not those methods' own minima or saddles. RPBE has no dispersion term, so can put a state that dispersion binds, as it does a large adsorbed molecule, far too high.", "search": "Each changed surface was searched with the potential PET-MAD-S 1.6, learned from r²SCAN without spin, with D3(BJ) added, in 144 to 480 relaxations from random starts, short hot dynamics, ligands placed anew and hops of anions. Only forms in which every ligand is whole and bonded to the reacting atom, and no other metal atom has moved by over 1.6 Å, were counted. Those counts include a deeper search, from new starts and with more moves of anions, for the surface without its Zr atom and 4 F. The vacancy was also searched without the limit on moves, which gained 0.1 eV at most. Molecules' shapes and spins were searched with the learned potential OrbMol-v2. DFT relaxed the lowest one or few of each, and its own lowest is given. A lower form may exist.", "crystal": "The bulk crystal is ZrF₄ in the space group C2/c, relaxed in r²SCAN+rVV10, with a 3×3×4 mesh of k-points."}, "known_errors": ["This sort missed our check against the temperatures at which chlorosilanes and TiCl₄ begin to etch fluoride powders, which tests only an order. Over 17 cases, the energy of an atom's whole removal from one flat face in r²SCAN+rVV10 put 28 of 38 like pairs (74%) in the measured order, where the mark was 75% and chance gives 50%. Those cases rest on seven slabs, and no other ligand or sort of surface was tested.", "A search with twice the effort and another seed led DFT to a form of one of the changed surfaces over 0.1 eV lower in 11 of 46 repeated cases (by up to 1.33 eV). Those repeats were made without any deeper search. On halides, slabs with 1.5 to 2.1 times the atoms changed 12 cases' energies by 0.076 eV on average (2.1% of their mean size), and by at most 0.22. VASP, on the same structures and where it found the same total moments, changed 26 cases' energies by 0.035 eV on average (1.3% of their mean size), and by at most 0.18. A finer k-mesh changed 24 cases' energies by 0.007 eV on average (0.2% of their mean size), and by at most 0.08.", "With two or more ligands on the atom, one search alone can miss a far lower form. ", "Molecules and crystals passed our check of the changes between like cases, against measured or tabulated enthalpies, which include the vibrations that these energies lack. r²SCAN+rVV10's mean errors, with their shares of the enthalpies' mean size, were 0.17 eV (5%) for 19 sublimations of halides, 0.10 eV (9%) for 13 gaseous dimers and adducts, 0.31 eV (33%) for 9 gas reactions that each exchange two to four F for Cl (half of it from InF₃ alone) and 0.33 eV (35%) for 4 reactions that form gaseous acetylacetonates. In the first two groups its values mostly lie above the enthalpies. On r²SCAN+rVV10's structures the four shares were 4, 8, 50 and 52% in HSE06-D3(BJ); 11, 10, 39 and 46% in rev-vdW-DF2; 43, 42, 41 and 53% in RPBE; 4, 5, 35 and 24% in ωB97M-V.", "Energies are electronic ones, extrapolated to no smearing, with no zero-point, thermal or entropy terms and no spin–orbit coupling. They hold for this slab and coverage, and the slab's size wasn't varied for this case.", "These are differences between minima. No barrier was calculated, nor any decomposition of the ligands, and each gas is the one written molecule, though some would condense or form larger ones."], "values": [{"quantity": "energy to take up the last ligand from its acid", "definition": "[the starting surface] + HNMe₂ → [the surface with 1 NMe₂ on its Zr atom and 1 F fewer] + HF", "eV": {"r²SCAN+rVV10": 0.62, "HSE06-D3(BJ)": 0.56, "rev-vdW-DF2": 0.64, "RPBE": 1.12, "ωB97M-V": 0.66}, "agreement": "The 4 methods with dispersion agree on the sign, and span 0.10 eV, or 16% of r²SCAN+rVV10's value. RPBE, without dispersion, has the same sign as r²SCAN+rVV10."}, {"quantity": "energy for the atom to leave with its ligands", "definition": "[the surface with 1 NMe₂ on its Zr atom and 1 F fewer] → [the surface without its Zr atom and 4 F] + ZrF₃(NMe₂)", "eV": {"r²SCAN+rVV10": 3.95, "HSE06-D3(BJ)": 3.6, "rev-vdW-DF2": 3.01, "RPBE": 0.73, "ωB97M-V": 3.97}, "agreement": "The 4 methods with dispersion agree on the sign, and span 0.96 eV, or 24% of r²SCAN+rVV10's value. RPBE, without dispersion, has the same sign as r²SCAN+rVV10."}, {"quantity": "energy for the atom to leave as its plain halide", "definition": "[the starting surface] → [the surface without its Zr atom and 4 F] + ZrF₄", "eV": {"r²SCAN+rVV10": 3.45, "HSE06-D3(BJ)": 3.1, "rev-vdW-DF2": 2.56, "RPBE": 0.65, "ωB97M-V": 3.49}, "agreement": "The 4 methods with dispersion agree on the sign, and span 0.93 eV, or 27% of r²SCAN+rVV10's value. RPBE, without dispersion, has the same sign as r²SCAN+rVV10."}, {"quantity": "energy of the whole removal from this site", "definition": "[the starting surface] + HNMe₂ → [the surface without its Zr atom and 4 F] + ZrF₃(NMe₂) + HF", "eV": {"r²SCAN+rVV10": 4.58, "HSE06-D3(BJ)": 4.16, "rev-vdW-DF2": 3.65, "RPBE": 1.85, "ωB97M-V": 4.64}, "agreement": "The 4 methods with dispersion agree on the sign, and span 0.99 eV, or 22% of r²SCAN+rVV10's value. RPBE, without dispersion, has the same sign as r²SCAN+rVV10."}, {"quantity": "energy of the whole removal from the bulk crystal", "definition": "[one Zr atom's share of the bulk crystal] + HNMe₂ → ZrF₃(NMe₂) + HF", "eV": {"r²SCAN+rVV10": 3.72, "HSE06-D3(BJ)": 3.35, "rev-vdW-DF2": 2.97, "RPBE": 1.57, "ωB97M-V": 3.77}, "agreement": "The 4 methods with dispersion agree on the sign, and span 0.80 eV, or 22% of r²SCAN+rVV10's value. RPBE, without dispersion, has the same sign as r²SCAN+rVV10."}, {"quantity": "energy to take up the last ligand from another reagent", "definition": "[the starting surface] + Ga(NMe₂)₃ → [the surface with 1 NMe₂ on its Zr atom and 1 F fewer] + GaF(NMe₂)₂", "eV": {"r²SCAN+rVV10": -0.11, "HSE06-D3(BJ)": -0.12, "rev-vdW-DF2": -0.05, "RPBE": 0.21, "ωB97M-V": -0.04}, "agreement": "The 4 methods with dispersion agree on the sign, and span 0.08 eV, or 73% of r²SCAN+rVV10's value. RPBE, without dispersion, has the opposite sign to r²SCAN+rVV10."}, {"quantity": "energy of the whole removal from this site by that reagent", "definition": "[the starting surface] + Ga(NMe₂)₃ → [the surface without its Zr atom and 4 F] + ZrF₃(NMe₂) + GaF(NMe₂)₂", "eV": {"r²SCAN+rVV10": 3.84, "HSE06-D3(BJ)": 3.48, "rev-vdW-DF2": 2.96, "RPBE": 0.94, "ωB97M-V": 3.94}, "agreement": "The 4 methods with dispersion agree on the sign, and span 0.98 eV, or 26% of r²SCAN+rVV10's value. RPBE, without dispersion, has the same sign as r²SCAN+rVV10."}], "states": {"about": "All of these are r²SCAN+rVV10's, unless a key names another method. An atom's number is its place in the cell, and a bonded neighbour is any atom within about 1.3 times the sum of the covalent radii. A slab's gap and edges are those of the whole thin slab at its k-points, surface states and underside included, so they aren't the material's own. Where a molecule has no bound empty level, its LUMO is a state of its box. The dipole is the whole cell's, and is positive where its positive end is on top. Numbers differ from state to state. Positions are those of the reacting atom, its ligands and their bonded neighbours, or of the atoms around a vacancy, with the vacuum along +z.", "each": [{"state": "the starting surface", "formula": "Zr₃₂F₁₂₈", "bonded_neighbours_Å": {"Zr25": "F143 1.87, F133 2.02, F110 2.03, F119 2.04, F124 2.05, F116 2.12"}, "bonds_that_tie_it_to_the_surface_Å": {"Zr25": [2.02, 2.03, 2.04, 2.05, 2.12]}, "bader_charges_e": {"Zr25": 2.88}, "gap_eV": {"r²SCAN+rVV10": 5.56, "HSE06-D3(BJ)": 7.06}, "band_edges_from_the_vacuum_eV": {"r²SCAN+rVV10": {"highest_filled": -10.82, "lowest_empty": -5.26}, "HSE06-D3(BJ)": {"highest_filled": -11.98, "lowest_empty": -4.92}}, "dipole_e_Å": 0.01, "positions_Å": "Zr25 15.18 11.83 17.91; F110 17.09 11.22 18.23; F116 15.98 12.85 16.23; F119 13.26 11.81 17.20; F124 15.23 10.32 16.52; F133 14.82 13.74 18.44; F143 14.66 11.03 19.52"}, {"state": "the surface with 1 NMe₂ on its Zr atom and 1 F fewer", "formula": "Zr₃₂C₂H₆NF₁₂₇", "other_starts_relaxed_by_dft_lie_higher_by_eV": [0.0, 0.0, 0.46], "bonded_neighbours_Å": {"Zr25": "N160 1.97, F132 2.06, F142 2.07, F110 2.07, F123 2.10, F116 2.16, C162 2.70"}, "bonds_that_tie_it_to_the_surface_Å": {"Zr25": [2.06, 2.07, 2.07, 2.1, 2.16]}, "ligands'_bonds_to_metal_atoms_Å": ["NMe₂: N160–Zr25 1.97, C162–Zr25 2.70"], "rise_from_its_starting_place_Å": 0.04, "bader_charges_e": {"Zr25": 2.7, "N160": -1.22, "sum over the ligands": -0.33}, "gap_eV": {"r²SCAN+rVV10": 2.17, "HSE06-D3(BJ)": 3.17}, "band_edges_from_the_vacuum_eV": {"r²SCAN+rVV10": {"highest_filled": -6.79, "lowest_empty": -4.62}, "HSE06-D3(BJ)": {"highest_filled": -7.45, "lowest_empty": -4.28}}, "dipole_e_Å": 0.55, "positions_Å": "Zr25 15.16 11.83 17.95; F110 17.09 11.13 18.27; F116 16.02 12.91 16.29; F123 15.27 10.30 16.52; F132 14.83 13.81 18.40; F142 13.27 11.79 17.12; N160 14.51 11.47 19.77; C161 14.01 12.15 20.94; C162 14.40 10.02 19.80; H163 14.13 13.23 20.82; H164 14.57 11.83 21.83; H165 12.95 11.92 21.09; H166 14.75 9.57 18.85; H167 15.03 9.58 20.57; H168 13.36 9.70 19.92"}, {"state": "HNMe₂", "formula": "C₂H₇N", "bonded_neighbours_Å": {"H1": "N2 1.01"}, "bader_charges_e": {"H1": 0.34, "N2": -1.03}}, {"state": "HF", "formula": "HF", "bonded_neighbours_Å": {"H1": "F2 0.92"}, "bader_charges_e": {"H1": 0.72, "F2": -0.72}}, {"state": "the surface without its Zr atom and 4 F", "formula": "Zr₃₁F₁₂₄", "other_starts_relaxed_by_dft_lie_higher_by_eV": [0.0, 0.06, 0.11, 0.2], "bonded_neighbours_Å": {"F121": "Zr27 1.91", "F129": "Zr24 1.89", "F109": "Zr21 1.89", "Zr24": "F139 1.89, F129 1.89, F114 2.02, F115 2.12, F140 2.15, F120 2.17", "Zr21": "F109 1.89, F137 1.89, F138 2.05, F110 2.08, F112 2.13, F124 2.15", "Zr23": "F144 1.86, F111 2.04, F113 2.07, F116 2.07, F132 2.08, F123 2.09", "Zr26": "F89 2.03, F69 2.04, F120 2.05, F91 2.05, F67 2.09, F131 2.10, F128 2.11", "F116": "Zr23 2.07, Zr7 2.21"}, "gap_eV": {"r²SCAN+rVV10": 5.34, "HSE06-D3(BJ)": 6.87}, "dipole_e_Å": -0.05, "positions_Å": "Zr21 18.72 9.60 18.00; Zr23 11.12 11.19 16.97; Zr24 13.94 15.61 17.89; Zr26 16.74 14.57 15.05; F109 17.22 10.01 19.06; F116 12.07 10.85 15.17; F121 15.20 10.43 16.27; F129 13.27 13.93 18.42"}, {"state": "ZrF₃(NMe₂)", "formula": "ZrC₂H₆NF₃", "bonded_neighbours_Å": {"Zr1": "F4 1.91, F3 1.92, F2 1.92, N5 2.01"}, "bader_charges_e": {"Zr1": 2.63, "F2": -0.71, "F3": -0.71, "F4": -0.71, "N5": -1.27}, "homo_lumo_gap_eV": {"r²SCAN+rVV10": 4.39, "HSE06-D3(BJ)": 5.42}, "positions_Å": "Zr1 7.83 9.22 9.49; F2 7.22 10.72 8.47; F3 6.27 8.32 10.16; F4 9.07 9.70 10.86; N5 8.75 7.96 8.23; C6 10.10 7.44 8.19; C7 7.91 7.48 7.14; H8 10.61 7.73 7.26; H9 10.11 6.35 8.25; H10 10.68 7.83 9.03; H11 8.32 7.77 6.16; H12 6.90 7.90 7.21; H13 7.81 6.39 7.16"}, {"state": "ZrF₄", "formula": "ZrF₄", "bonded_neighbours_Å": {"Zr1": "F5 1.90, F3 1.90, F2 1.90, F4 1.90"}, "bader_charges_e": {"Zr1": 2.75, "F5": -0.69}}, {"state": "Ga(NMe₂)₃", "formula": "GaC₆H₁₈N₃", "bonded_neighbours_Å": {"Ga1": "N11 1.81, N20 1.81, N2 1.81"}, "bader_charges_e": {"Ga1": 1.65, "N20": -1.27}}, {"state": "GaF(NMe₂)₂", "formula": "GaC₄H₁₂N₂F", "bonded_neighbours_Å": {"Ga1": "F2 1.76, N3 1.79, N12 1.79"}, "bader_charges_e": {"Ga1": 1.75, "F2": -0.75, "N12": -1.28}}]}, "run_times": ["r²SCAN+rVV10 relaxation in our DFT code, with the learned potential PET-MAD choosing the steps, 15 runs (155 to 168 atoms): 52 to 507 s each on 16 vCPUs (AMD EPYC, Intel Xeon).", "r²SCAN+rVV10 single point in our DFT code, with a search for lower electronic states, 15 runs (155 to 168 atoms): 105 to 241 s each on 16 vCPUs (AMD EPYC).", "search for low forms with the learned potential PET-MAD and D3(BJ), 3 runs (155 to 168 atoms): 1,312 to 3,396 s each on 16 vCPUs (Intel Xeon).", "search for low forms with the learned potential PET-MAD and D3(BJ), 3 runs (155 to 160 atoms): 2,904 to 3,748 s each on 32 vCPUs (AMD EPYC).", "rev-vdW-DF2 single point in our DFT code, with a search for lower electronic states, 4 runs (155 to 168 atoms): 51 to 104 s each on 16 vCPUs (AMD EPYC).", "RPBE single point in our DFT code, with a search for lower electronic states, 4 runs (155 to 168 atoms): 42 to 62 s each on 16 vCPUs (AMD EPYC).", "HSE06-D3(BJ) single point in our DFT code, with a search for lower electronic states, 3 runs (155 to 168 atoms): 21 to 24 s each on one H200.", "ωB97M-V single point in our DFT code, with a search for lower electronic states, 2 runs (160 to 168 atoms): 59 to 61 s each on one H200.", "search for a molecule's low forms with the learned potential OrbMol-v2, 6 runs (2 to 28 atoms): 13 to 105 s each on 8 vCPUs (AMD EPYC, Intel Xeon).", "r²SCAN+rVV10 relaxation of a molecule in our DFT code, with the learned potential OrbMol-v2 choosing the steps, 6 runs (2 to 28 atoms): 12 to 77 s each on 16 vCPUs (AMD EPYC, Intel Xeon).", "r²SCAN+rVV10 single point of a molecule in our DFT code, with a search for lower electronic states, 4 runs (2 to 13 atoms): 32 to 188 s each on 8 vCPUs (AMD EPYC, Intel Xeon).", "rev-vdW-DF2 single point of a molecule in our DFT code, with a search for lower electronic states, 4 runs (2 to 13 atoms): 18 to 127 s each on 8 vCPUs (AMD EPYC, Intel Xeon).", "RPBE single point of a molecule in our DFT code, with a search for lower electronic states, 4 runs (2 to 13 atoms): 9 to 62 s each on 8 vCPUs (AMD EPYC, Intel Xeon).", "HSE06-D3(BJ) single point of a molecule in our DFT code, with a search for lower electronic states, 2 runs (2 to 10 atoms): 19 to 29 s each on 8 vCPUs (AMD EPYC).", "ωB97M-V single point of a molecule in our DFT code, with a search for lower electronic states, 2 runs (2 to 10 atoms): 66 to 83 s each on 8 vCPUs (AMD EPYC).", "HSE06-D3(BJ) single point in our DFT code, with a search for lower electronic states (155 atoms): 22 s on one H100.", "ωB97M-V single point in our DFT code, with a search for lower electronic states, 2 runs (155 atoms): 62 to 63 s each on one H100.", "HSE06-D3(BJ) single point of a molecule in our DFT code, with a search for lower electronic states (13 atoms): 93 s on 16 vCPUs (Intel Xeon).", "ωB97M-V single point of a molecule in our DFT code, with a search for lower electronic states (13 atoms): 299 s on 16 vCPUs (AMD EPYC 9755).", "HSE06-D3(BJ) single point of a molecule in our DFT code, with a search for lower electronic states, 3 runs (5 to 28 atoms): 12 to 15 s each on one H200.", "ωB97M-V single point of a molecule in our DFT code, with a search for lower electronic states, 3 runs (5 to 28 atoms): 14 to 29 s each on one H200.", "r²SCAN+rVV10 single point of a molecule in our DFT code, with a search for lower electronic states, 2 runs (20 to 28 atoms): 36 to 44 s each on 16 vCPUs (AMD EPYC).", "rev-vdW-DF2 single point of a molecule in our DFT code, with a search for lower electronic states, 2 runs (20 to 28 atoms): 24 s each on 16 vCPUs (AMD EPYC).", "RPBE single point of a molecule in our DFT code, with a search for lower electronic states, 2 runs (20 to 28 atoms): 15 to 16 s each on 16 vCPUs (AMD EPYC).", "r²SCAN+rVV10 single point of the bulk crystal in our DFT code, with a search for lower electronic states (30 atoms): 18 s on 16 vCPUs (AMD EPYC).", "rev-vdW-DF2 single point of the bulk crystal in our DFT code, with a search for lower electronic states (30 atoms): 11 s on 16 vCPUs (AMD EPYC).", "RPBE single point of the bulk crystal in our DFT code, with a search for lower electronic states (30 atoms): 10 s on 16 vCPUs (AMD EPYC).", "HSE06-D3(BJ) single point of the bulk crystal in our DFT code, with a search for lower electronic states (30 atoms): 23 s on one H200.", "ωB97M-V single point of the bulk crystal in our DFT code, with a search for lower electronic states (30 atoms): 36 s on one H200."]}